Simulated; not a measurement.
{"film": "amorphous In–Ga–Zn oxide (In:Ga:Zn = 1:3:2)", "defect": "an oxygen vacancy", "method": "Plane-wave PAW DFT in VASP 6.6.1, with the potentials In_d, Ga_d_GW, Zn, O and H, at 450 eV, in a periodic amorphous cell of about 72 metal atoms, made self-consistent at the one k-point (¼, ¼, ¼). Each run begins with a rough one in PBEsol, which in a charged cell gives a BRMIX warning, as it starts from neutral atoms. Every run is a single point at a structure that r²SCAN relaxed in our DFT code, in a cell that a learned potential had quenched. A defect's structure is a minimum from a search about one site. It needn't be the lowest there, nor its charge the stable one. The cell has one defect for about 100 O, and a uniform background cancels any charge. Its O are matched to the perfect film's by the least movement, which also names any vacant site, and a distance from the defect is from the nearest of that site and its H. The O K edge is the absorption of X-rays by one O's 1s electron, in the dipole approximation, as the mean of three polarisations. The cell is made self-consistent, without spin, with a whole 1s electron or half of one taken from that O and from the cell, in the meta-GGA r²SCAN or LAK. With that density held, the empty levels are found at four special k-points. A line's energy is its level, plus the cost in total energy of the whole hole in the same functional, plus one constant for each method, which puts crystalline ZnO's highest peak at 537.6 eV, the median of seven published spectra, which span 1.1 eV. Lines are Gaussians, 1 eV wide at half height, and there are no vibrations or excitations of a second electron. Everything is for 528 to 548 eV. The edge is where the cross-section first reaches 0.25 Mb, the mean energy is weighted by it, and a peak is a maximum that stands out by 3% of the highest. An initial-state shift is the depth of r²SCAN's 1s level with no hole, less the mean in the perfect cell. For that, the levels of the half of the atoms that lie furthest from the defect are aligned with the perfect cell's. The O is the hydroxyl's, or at a vacancy the one within 4 Å whose level the vacancy changes most, up or down. It's compared with the O at the same site of the perfect film. A film's spectrum would be the mean over all its O. In, Ga and Zn count as bonded to O within 2.65, 2.35 and 2.5 Å, and to H within 2.45, 2.2 and 2.25, and H to O within 1.3.", "film's_making": "The film is modelled by 8 cubic, periodic and stoichiometric cells of 168 atoms, with no surface and no hydrogen of their own. A learned potential cooled each from a melt, at 10 K/ps from 1,900 to 700 K, at no pressure. r²SCAN relaxed the cells to zero pressure, though a cube keeps a shear stress of about 1 GPa, and aged them: it put a vacancy (neutral, and +2) or a proton at each O, or a hydride beside each metal atom, relaxed, undid that and relaxed again, and kept any form that was over 0.04 eV lower with no O–O or metal–metal bond. A wider search can still find lower ones. A sputtered or ALD film isn't made so, and its structure may differ.", "known_errors": "At three sites in r²SCAN with a whole hole, a 3×3×3 mesh in place of the four k-points changed the cross-section by 1% on average, and moved the edge and peaks by at most 0.1 eV, though a faint peak can come or go. No larger cell was tried, and no second code has repeated a spectrum.", "lab_check": "Six measured peaks of crystalline β-Ga₂O₃, In₂O₃ and Mg(OH)₂ were compared with our nearest ones. On the scale that we had fixed beforehand, from the highest peaks of ZnO and MgO, r²SCAN's with a whole hole were 1.0 eV off on average, or 30% of the peaks' spacing, which misses our bar of 15%. That matched different peaks of MgO, so after seeing the spectra we set the scale here on ZnO alone. On it the miss is 0.5 eV (15%) with a whole hole in either functional, which is no fresh test. Half a hole does as well on the oxides, but gives no separate first peak in the hydroxide. The heights weren't checked, and we found no measured spectrum of a film like these or of a defect.", "series": "O K edges: oxygen vacancies in amorphous In–Ga–Zn oxide (In:Ga:Zn = 1:3:2)", "cell": {"name": "cell 1, site 112", "atoms_with_no_defect": "In12 Ga36 Zn24 O96", "side_Å": 12.82, "film's_density_g/cm³": 5.48}, "charge": "0", "metals_about_the_vacant_site_in_the_perfect_film": "Ga2Zn", "atoms_within_4_Å_of_the_defect_or_described_below,_by_their_numbers_in_this_cell,_xyz_in_Å": "the vacant site: 0.00 0.00 0.00; Ga 28: -0.74 0.14 1.35; Ga 26: -0.97 1.04 -1.04; O 162: 0.82 -0.19 2.44; Zn 68: 2.00 -1.74 -0.02; O 112: 0.44 -2.81 0.00; O 88: -1.61 -1.48 1.86; O 146: -0.35 0.79 -2.80; O 95: 2.41 -0.76 -1.57; O 73: -0.58 2.89 -0.86; O 158: -1.77 1.59 2.07; O 92: -2.06 -2.00 -1.40; Ga 22: -0.52 -2.98 -1.57; Zn 51: -2.81 -2.10 0.41; O 74: -2.75 1.77 -1.35; Zn 70: -1.71 3.12 0.79; Ga 44: -0.43 -0.75 -3.76; O 147: 0.32 -2.37 -3.15; Ga 38: 0.85 3.86 -0.31; O 101: -3.95 -0.32 0.32", "about_this_form": ["The perfect film here is a lower form of the cell, to which the search for this defect led."], "O": "atom 112", "is": "the most changed O within 4 Å", "neighbours_(and_how_many_O_each_metal_has)": "Ga at 1.85 Å (4 O), Ga at 1.85 Å (4 O), Zn at 1.89 Å (3 O)", "from_the_defect_Å": 2.84, "in_the_perfect_film": "Ga at 1.84 Å (4 O), Ga at 1.84 Å (4 O), Zn at 2.00 Å (4 O)", "moved_from_there_Å": 0.14, "initial-state_shift_in_r²SCAN_eV": 0.55, "of_which_the_change_from_the_perfect_film_eV": 0.43, "absorption_in_the_perfect_film": {"cross-section_in_Mb_at_every_0.5_eV_from_528_eV": {"r²SCAN, whole hole": "0.00 0.00 0.00 0.00 0.00 0.00 0.01 0.03 0.09 0.22 0.38 0.50 0.69 1.01 1.14 1.01 0.97 1.14 1.23 1.03 0.92 0.90 0.75 0.58 0.53 0.53 0.48 0.40 0.35 0.31 0.29 0.29 0.29 0.30 0.32 0.31 0.31 0.35 0.36 0.34 0.33", "r²SCAN, half a hole": "0.00 0.00 0.00 0.00 0.00 0.00 0.02 0.06 0.13 0.22 0.27 0.34 0.54 0.80 0.91 0.89 0.92 1.15 1.39 1.35 1.30 1.23 1.02 0.84 0.81 0.78 0.68 0.57 0.47 0.41 0.39 0.38 0.37 0.38 0.36 0.35 0.39 0.41 0.40 0.38 0.37", "LAK, whole hole": "0.00 0.00 0.00 0.00 0.00 0.00 0.01 0.03 0.10 0.24 0.39 0.50 0.71 1.02 1.11 0.99 0.98 1.15 1.19 0.97 0.88 0.85 0.71 0.56 0.51 0.51 0.45 0.38 0.34 0.30 0.28 0.28 0.29 0.30 0.31 0.31 0.31 0.35 0.36 0.33 0.32"}, "peaks_in_eV_(and_Mb)": {"r²SCAN, whole hole": "534.9 (1.14), 536.9 (1.24)", "r²SCAN, half a hole": "537.1 (1.40)", "LAK, whole hole": "534.9 (1.12), 536.8 (1.21), 546.8 (0.36)"}, "edge_eV": {"r²SCAN, whole hole": 532.58, "r²SCAN, half a hole": 532.74, "LAK, whole hole": 532.55}, "mean_energy_eV": {"r²SCAN, whole hole": 538.61, "r²SCAN, half a hole": 539.09, "LAK, whole hole": 538.57}}, "absorption_with_the_defect": {"cross-section_in_Mb_at_every_0.5_eV_from_528_eV": {"r²SCAN, whole hole": "0.00 0.00 0.00 0.00 0.00 0.00 0.00 0.00 0.02 0.09 0.26 0.44 0.59 0.83 1.19 1.41 1.30 1.10 1.07 1.04 0.91 0.77 0.70 0.61 0.50 0.48 0.51 0.46 0.40 0.34 0.29 0.29 0.31 0.30 0.32 0.33 0.32 0.33 0.35 0.34 0.31", "r²SCAN, half a hole": "0.00 0.00 0.00 0.00 0.00 0.00 0.00 0.02 0.06 0.15 0.24 0.32 0.42 0.58 0.86 1.16 1.19 1.10 1.22 1.45 1.33 1.12 1.02 0.82 0.70 0.75 0.72 0.62 0.52 0.43 0.39 0.40 0.38 0.38 0.39 0.37 0.38 0.40 0.39 0.36 0.34", "LAK, whole hole": "0.00 0.00 0.00 0.00 0.00 0.00 0.00 0.01 0.03 0.11 0.29 0.47 0.62 0.86 1.22 1.38 1.22 1.04 1.02 0.99 0.85 0.72 0.66 0.59 0.49 0.48 0.50 0.45 0.38 0.33 0.28 0.27 0.30 0.30 0.31 0.33 0.31 0.32 0.35 0.34 0.30"}, "peaks_in_eV_(and_Mb)": {"r²SCAN, whole hole": "535.5 (1.41), 547.1 (0.36)", "r²SCAN, half a hole": "535.8 (1.21), 537.6 (1.46), 540.6 (0.75)", "LAK, whole hole": "535.4 (1.38), 547.1 (0.36)"}, "edge_eV": {"r²SCAN, whole hole": 532.98, "r²SCAN, half a hole": 533.04, "LAK, whole hole": 532.9}, "mean_energy_eV": {"r²SCAN, whole hole": 538.73, "r²SCAN, half a hole": 539.19, "LAK, whole hole": 538.68}}, "change_from_the_perfect_film_eV": {"edge": {"r²SCAN, whole hole": 0.4, "r²SCAN, half a hole": 0.29, "LAK, whole hole": 0.36}, "mean energy": {"r²SCAN, whole hole": 0.12, "r²SCAN, half a hole": 0.1, "LAK, whole hole": 0.11}}, "run_times": ["r²SCAN ground state, with core levels and field gradients, in VASP, 2 runs (167 to 168 atoms): 872 to 902 s each on 16 vCPUs (AMD EPYC).", "r²SCAN single point with a core hole, and its absorption at that density, in VASP, 2 runs (167 to 168 atoms): 2,043 to 2,139 s each on 16 vCPUs (AMD EPYC, Intel Xeon).", "r²SCAN single point with half a core hole, and its absorption at that density, in VASP, 2 runs (167 to 168 atoms): 2,001 to 3,090 s each on 16 vCPUs (AMD EPYC, Intel Xeon).", "LAK single point with a core hole, and its absorption at that density, in VASP, 2 runs (167 to 168 atoms): 1,556 to 2,000 s each on 16 vCPUs (Intel Xeon).", "LAK ground state, with core levels and field gradients, in VASP, 2 runs (167 to 168 atoms): 924 to 1,199 s each on 16 vCPUs (AMD EPYC, Intel Xeon)."]}